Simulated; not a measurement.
{"step": "SiHOC(CF3)(CHC(CF3)(O))* → hfac* + SiH*", "abbreviations": {"hfac": "hexafluoroacetylacetonate, C5HO2F6"}, "face": "Cu(111)", "about": "Part of a network of reactions for the thermal atomic layer deposition of Cu on itself. The slab was cut from the crystal at rev-vdW-DF2's lattice (a = 3.608 Å), and is 6.2 Å thick, with its lowest 50% of atoms held. In rev-vdW-DF2's tests of this slab with Cl, CO and an adatom, a finer k-mesh than the energies' moved an energy of adsorption by up to 0.02 eV (1.4%), a wider cell (where the site was the same) by 0.03 eV (2.2%), and more held layers by 0.04 eV (3.0%), where the percentages are of those energies' mean size.", "method": "Plane-wave PAW DFT in our DFT code. rev-vdW-DF2 made the structures and vibrations, from starts that learned potentials proposed, and r²SCAN+rVV10, optB88-vdW and RPBE are single points on those structures. optB88-vdW is close kin to rev-vdW-DF2, so their agreement shows little, and RPBE has no dispersion, so it binds large fragments too weakly. A star marks what is adsorbed. Each fragment is alone in its cell on a clean face, where a film that grows is crowded and rough. Energies are electronic, with no zero-point energy unless they say so. The slab is Cu100, with its lowest 50 atoms held, in a cell of 1.41 nm² by 25 Å, with a dipole correction. Its k-mesh is 2×2 shifted for structures and 3×3 shifted for energies, which are extrapolated from a Gaussian smearing of 0.2 eV. Each energy had a search for lower electronic states. rev-vdW-DF2's also tested for a magnet, and the other methods have spin only where it found one. Wavenumbers are with the slab held still, so by the reduced mass the stretch of a bond to one of its atoms is too low, by up to about half where that atom is much the lighter. Reactants and products are each at their lowest found, and apart, from runs that aren't among those timed here. Atoms count as bonded within 1.22 times the sum of their covalent radii plus 0.1 Å, and hollows of different stacking aren't told apart.", "search": "The learned potential PET-MAD began 18 scans and 40 guesses with the bonds half made, and refined the lowest, which it also tried at 24 other places. Another learned potential climbed from 32 copies of the lowest tops. DFT tried 4 of the lowest paths, and a lower one may exist. Moves between sites and conformers are taken to be faster than the step. One calculator jumped between all these structures, which is the likely cause of any warning on its trajectory's energy.", "known_errors": ["Against 15 barriers of small molecules on Ru, Rh, Ir and NiAl, derived from measurements (three are those of functionals that match molecular beams, one of them RPBE), the mean absolute error was 0.41 eV (46% of the mean size) in rev-vdW-DF2, 0.50 (55%) in r²SCAN+rVV10, 0.35 (39%) in optB88-vdW and 0.16 (18%) in RPBE. On average rev-vdW-DF2 put the 7 from the gas 0.56 eV (77%) too low, the 5 splittings on the surface 0.29 eV (31%) too low and the 3 recombinations 0.28 eV (22%) too high. In rev-vdW-DF2, 29 differences between them of over 0.2 eV (0.87 on average) were 58% off, and 86% had the right sign. So rev-vdW-DF2 missed our pass mark (0.2 eV and 25%, with differences under 50% off and 85% right in sign). RPBE met it. Trends between faces are barely tested. No measured case had a halogen, a precursor or a large ligand, or was on Mo or a silicide.", "A random 162 steps were searched again on PET-MAD alone, about three times as hard and from another seed. In rev-vdW-DF2 its top was over 0.1 eV lower (about 14% of a typical barrier) in 24, and that much higher in 11. Only 10 of the lower ones were converged saddles that lead to the products, and those were at most 0.5 eV lower.", "As a test of the program alone, VASP made r²SCAN+rVV10 single points on the same structures for 1099 steps of smaller fragments without spin. Its barriers differed from our DFT code's by a mean 0.004 eV (0.6% of their mean size), and by at most 0.03."], "outcome": "The top is a saddle that was converged on DFT's forces, with a negative curvature along its mode. DFT relaxations from its two sides gave the structures before and after it. Those could stop at 0.05 eV/Å, so either may be a shelf and no true minimum.", "top_above_the_reactants_eV": {"rev-vdW-DF2": 0.5, "r²SCAN+rVV10": 0.72, "optB88-vdW": 0.45, "RPBE": -0.23, "range": "0.95 eV, 200% of their mean size (0.27 eV without RPBE)"}, "reaction_energy_eV": {"rev-vdW-DF2": 0.44, "r²SCAN+rVV10": 0.5, "optB88-vdW": 0.42, "RPBE": -0.23, "range": "0.73 eV, 184% of their mean size (0.08 eV without RPBE)", "signs": "differ, but only by RPBE's"}, "rates": {"about": "By transition-state theory, at kT/h over the highest in free energy of the top and the two sides, with no tunnelling, diffusion or count of equivalent paths. Where two fragments meet, a constant is per site, and is to be multiplied by both coverages. The adsorbate's atoms vibrate harmonically on a rigid slab, with imaginary modes and those under 50 cm⁻¹ raised to that, which understates the entropy of what is loosely bound.", "°C": [200, 300, 400], "forward": {"rev-vdW-DF2_zero_point_change_to_the_top_eV": 0.01, "rev-vdW-DF2_prefactor_over_the_top_at_300_°C_per_s": "3.2e+13", "log10_rate_constant_per_s": {"rev-vdW-DF2": [8.0, 9.0, 9.7], "r²SCAN+rVV10": [5.7, 7.1, 8.1], "optB88-vdW": [8.6, 9.5, 10.1], "RPBE": [13.0, 13.1, 13.1], "range": [7.3, 6.0, 5.0], "range_without_RPBE": [2.9, 2.4, 2.0]}}, "backward": {"rev-vdW-DF2_zero_point_change_to_the_top_eV": 0.01, "rev-vdW-DF2_prefactor_over_the_top_at_300_°C_per_s": "1.9e+12", "log10_rate_constant_per_s": {"rev-vdW-DF2": [11.5, 11.6, 11.7], "r²SCAN+rVV10": [9.8, 10.2, 10.5], "optB88-vdW": [11.8, 11.9, 11.9], "RPBE": [9.3, 9.8, 10.1], "range": [2.5, 2.1, 1.8], "range_without_RPBE": [2.0, 1.7, 1.4]}}}, "in_rev-vdW-DF2": {"apart": {"SiHOC(CF3)(CHC(CF3)(O))*": "O to 2 Cu; C to 1 Cu (×2); Si to 3 Cu", "hfac*": "O to 2 Cu (×2)", "SiH*": "Si to 3 Cu"}, "along_the_path": {"before": {"eV_against_the_top_on_the_structures_mesh": -0.52, "parting_O6–Si7_Å": 1.74, "bonded": "O to 1 Cu; Si to 3 Cu"}, "top": {"eV_against_the_top_on_the_structures_mesh": 0.0, "parting_O6–Si7_Å": 2.65, "bonded": "O to 1 Cu (×2); Si to 3 Cu"}, "after": {"eV_against_the_top_on_the_structures_mesh": -0.15, "parting_O6–Si7_Å": 4.7, "bonded": "O to 1 Cu (×2); Si to 3 Cu"}}, "at_the_top": {"bonds_to_the_slab_Å": {"O1–Cu(s)": [2.01], "O6–Cu(s)": [2.14], "Si7–Cu(s)": [2.25, 2.26, 2.32]}, "own_bonds_Å": {"O1–C2": 1.26, "C2–C3": 1.4, "C3–C5": 1.4, "C5–O6": 1.27, "Si7–H8": 1.5, "C5–C9": 1.55, "C9–F10": 1.35, "C9–F11": 1.35, "C9–F12": 1.36, "C2–C13": 1.55, "C13–F14": 1.34, "C13–F15": 1.37, "C13–F16": 1.35}, "bader_charge_e": -0.4, "bader_charges_e": {"O1": -1.13, "C2": 0.86, "C3": -0.03, "C5": 0.82, "O6": -1.13, "Si7": 1.04, "C9": 1.74, "F10": -0.64, "F11": -0.63, "F12": -0.62, "C13": 1.73, "F14": -0.63, "F15": -0.63, "F16": -0.63}, "work_function_eV": {"clean": 5.04, "with_it": 5.18}, "d_band_centre_of_the_bonded_atoms_when_clean_eV": -2.45, "largest_move_of_a_slab_atom_Å": 0.15, "wavenumbers_cm-1": "30i 21 24 27 33 41 55 77 95 107 147 185 188 221 231 254 286 305 324 336 384 419 430 488 502 512 546 557 633 696 708 739 776 808 912 1038 1060 1071 1123 1134 1148 1203 1253 1425 1517 1566 2120 3135", "structure_Å": "O1 0.00 0.00 2.08; C2 -0.62 0.55 3.04; C3 -0.41 1.83 3.58; H4 -1.04 2.12 4.42; C5 0.61 2.71 3.21; O6 1.46 2.58 2.27; Si7 3.73 3.79 1.64; H8 3.90 3.85 3.12; C9 0.80 3.97 4.08; F10 1.07 5.05 3.31; F11 -0.29 4.27 4.83; F12 1.84 3.80 4.93; C13 -1.75 -0.30 3.67; F14 -1.55 -1.61 3.47; F15 -2.94 0.03 3.08; F16 -1.89 -0.09 5.00; Cu(s) 0.01 0.19 0.09; Cu(s) 1.29 2.42 0.15; Cu(s) 3.88 2.29 -0.03; Cu(s) 2.51 4.70 -0.04; Cu(s) 5.15 4.64 0.02"}}, "notes": ["Whatever has over nine atoms other than H is in a wider cell than the rest. Each energy is taken against its own cell's clean slab.", "In RPBE the top lies below the reactants or the products, so the barrier is only the rise to the higher of those."], "run_times": ["a search for a fragment's poses with the learned potential PET-MAD (116 atoms): 882 s on 16 vCPUs (AMD EPYC).", "a search for a step's saddles with the learned potential PET-MAD (116 atoms): 1,593 s on 16 vCPUs (Intel Xeon).", "rev-vdW-DF2 search for a saddle and its ends in our DFT code, with the learned potential PET-MAD choosing the steps, 2 runs (116 atoms): 1,623 to 2,306 s each on 16 vCPUs (AMD EPYC).", "rev-vdW-DF2 relaxation of a slab in our DFT code (100 atoms): 52 s on 16 vCPUs (AMD EPYC).", "rev-vdW-DF2 single point on a slab in our DFT code, with a search for lower electronic states, 3 runs (100 to 116 atoms): 39 to 836 s each on 16 vCPUs (AMD EPYC, Intel Xeon).", "r²SCAN+rVV10 single point on a slab in our DFT code, with a search for lower electronic states, 2 runs (100 to 116 atoms): 264 to 598 s each on 16 vCPUs (AMD EPYC, Intel Xeon).", "optB88-vdW single point on a slab in our DFT code, with a search for lower electronic states, 2 runs (100 to 116 atoms): 133 to 194 s each on 16 vCPUs (AMD EPYC, Intel Xeon).", "RPBE single point on a slab in our DFT code, with a search for lower electronic states, 2 runs (100 to 116 atoms): 118 to 172 s each on 16 vCPUs (Intel Xeon).", "searches for saddles and their ends with a learned potential, and not DFT (116 atoms): 49 s on one shared H100.", "rev-vdW-DF2 force constants of an adsorbate by finite differences in our DFT code, 3 runs (116 atoms): 936 to 1,808 s each on 16 vCPUs (AMD EPYC)."]}